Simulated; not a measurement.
{"formula": "C19H15NO2", "space_group": "P-1", "property": "band gap", "method": {"name": "HSE06, without phonons or spin–orbit coupling, but for the values that name the coupling", "program": "dft", "known_error": ""}, "notes": ["Coordinates of k are in the reciprocal axes of the conventional cell."], "values": {"band_gap_eV": 2.7, "gap_type": "indirect", "valence_top_at": "Γ", "conduction_bottom_at": "zone-boundary point k = (0.5, 0, 0)", "least_direct_gap_eV": 2.78, "least_direct_gap_at": "zone-boundary point k = (0.5, 0, 0)", "band_gap_with_spin_orbit_eV": 2.7}, "structure": {"cell": {"a": 8.922, "b": 9.222, "c": 9.431, "alpha": 85.24, "beta": 80.4, "gamma": 63.84}, "sites": [["C", "2i", 0.0348, 0.3882, 0.2225], ["C", "2i", 0.0734, 0.9057, 0.6788], ["C", "2i", 0.0823, 0.456, 0.3241], ["C", "2i", 0.1404, 0.8336, 0.8139], ["C", "2i", 0.1619, 0.273, 0.1283], ["C", "2i", 0.1767, 0.9271, 0.9007], ["C", "2i", 0.1784, 0.672, 0.8556], ["C", "2i", 0.2513, 0.4069, 0.3333], ["C", "2i", 0.2542, 0.8628, 0.0213], ["C", "2i", 0.2541, 0.2791, 0.7347], ["C", "2i", 0.2595, 0.6078, 0.9757], ["C", "2i", 0.269, 0.4245, 0.7284], ["C", "2i", 0.2982, 0.7012, 0.0574], ["C", "2i", 0.3307, 0.2241, 0.139], ["C", "2i", 0.3772, 0.2902, 0.2415], ["C", "2i", 0.3899, 0.1389, 0.6803], ["C", "2i", 0.4224, 0.4251, 0.6663], ["C", "2i", 0.4417, 0.7163, 0.3862], ["C", "2i", 0.4566, 0.8607, 0.3795], ["H", "2i", -0.0133, 0.5463, 0.3968], ["H", "2i", 0.0006, 0.9001, 0.4345], ["H", "2i", 0.1281, 0.2222, 0.0463], ["H", "2i", 0.1423, 0.0522, 0.8706], ["H", "2i", 0.1355, 0.2771, 0.7813], ["H", "2i", 0.2795, 0.9374, 0.088], ["H", "2i", 0.2883, 0.4835, 1.0063], ["H", "2i", 0.2841, 0.4593, 0.4152], ["H", "2i", 0.3592, 0.6486, 0.1513], ["H", "2i", 0.3237, 0.7129, 0.4332], ["H", "2i", 0.3763, 0.0274, 0.6858], ["H", "2i", 0.3508, 0.972, 0.4194], ["H", "2i", 0.4268, 0.1353, 0.0643], ["H", "2i", 0.4346, 0.5374, 0.6595], ["H", "2i", 0.5092, 0.2525, 0.2487], ["O", "2i", 0.0356, 0.0611, 0.663], ["O", "2i", 0.0592, 0.8277, 0.586], ["N", "2i", 0.1353, 0.5695, 0.7839]], "relaxed_in": "r²SCAN+rVV10", "starting_structure": "a measured one from the Crystallography Open Database"}, "ground_state": {"method": "r²SCAN+rVV10", "program": "dft", "energy_above_hull_meV_per_atom": 185, "band_gap_eV": 2.01, "magnetic_order": "none"}, "notes_on_the_results": {"notes": ["Spin–orbit coupling doesn't change the gap in r²SCAN on this structure, and so is taken not to change HSE06's.", "The remaining notes are on the crystal's structure and ground state.", "Its volume ends 8% smaller than in the measured structure from which it began. The calculation leaves out thermal and zero-point expansion."]}, "run_times": {"this_property": ["HSE06 single point with band energies (74 atoms, 18 k-points, bands at 6 k-points): 37 s on 32 vCPUs (Intel Xeon).", "r²SCAN single point, 2 runs (74 atoms): 8 s (18 k-points) and 45 s (64 k-points) on 16 vCPUs (Intel Xeon).", "r²SCAN single point with band energies, 3 runs (74 atoms, 18 k-points): from 11 s (bands at 15 k-points) to 72 s (bands at 96 k-points) on 16 vCPUs (Intel Xeon), summing to 1.7 min.", "r²SCAN+SOC single point with band energies (74 atoms, 18 k-points, with a search for the band edges over many further k-points): 49 s on 16 vCPUs (Intel Xeon).", "Together these used 74 vCPU-minutes.", "Of these, the runs added for a study of the band edges with spin–orbit coupling (methods run: r²SCAN, r²SCAN+SOC) used 54 vCPU-minutes.", "A calculation may also rest on runs that weren't added for it."]}}